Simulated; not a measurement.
{"material": "amorphous Ge₀.₇Sm₀.₃O₁.₈₅ on GaN", "family": "amorphous insulators on GaN and silicon carbide", "design": {"channel": "GaN", "host": "Ge", "guest": "Sm", "share": 0.3, "nitrogen": 0}, "what": "one cell of amorphous Ge₀.₇Sm₀.₃O₁.₈₅", "formula": "Sm12Ge28O74", "method": "Quenched from the melt with the learned potential PET-MAD, which also gave the vibrations, and relaxed with its cell in r²SCAN (our DFT code). The gap with vibrations is from one snapshot, so its difference from the gap at rest is noisy. A gap is at Γ. It passes over one filled level for every 20 anions, and up to as many empty ones that are spread over fewer than ten atoms. The optical permittivity is from r²SCAN in VASP.", "check_against_measurements": {"summary": "Barriers for holes were compared with 18 photoemission values from three groups, mostly of simple oxides on GaN. A change of insulator within one group's values was 0.63 eV off, against 1.03 eV for predicting no change, but among the metal oxides alone it was hardly better than predicting no change. Barriers for electrons failed the same check (1.6 eV off, no better than no change), and oxynitrides, the interface's own dipole and the other properties are unchecked.", "properties": {"barrier for holes": {"bar": "missed, with an error in a change of 0.63 eV, where 0.5 was allowed and predicting no change gives 1.03", "least_change_taken_as_resolved": "0.65 eV"}}, "failed": {"barrier for electrons": "an error in a change of 1.63 eV, against a bar of 0.50 and 1.60 for predicting no change"}}, "known_limit": "Against 12 measured cases on GaN and SiC, ten of this method's conduction edges were within about 0.8 eV, as often high as low. MgO's was about 3 eV too low, and that of an oxide of Al and Ti 1.5 eV too high. So a change in the barrier for electrons between insulators was no better than predicting none. Where our DFT code holds a lanthanide's 4f shell in the core, it uses pslibrary's PAW files with an added f projector. That projector was set by agreement with VASP, so a repeat in VASP isn't wholly independent.", "caveats": ["The learned potential treated Sm as Y. DFT has Sm with its 4f shell in the core, so the edges leave out any 4f levels.", "By our own rule, a cell is partly crystallised if its cations' strongest Bragg peak is over half a perfect crystal's. Glassy ones have 0.15 to 0.4 of it, and some lie between.", "The hybrid's gaps of these glasses can miss those of real films by about 2 eV either way. Silica's is 9.9 eV against a measured 8.9 (Afanas'ev and Stesmans, 2000), and MgO's barriers on GaN are 2.3 eV for holes and 0.1 for electrons, against a measured 1.2 and 2.8 (Supardan and colleagues, 2019)."], "quench_ps": 14.1, "partly_crystallised": false, "density_g_cm3": 4.722, "optical_permittivity_zz": 2.986, "gap_ev": {"r2scan": 3.583, "hse06": 4.745, "dielectric_dependent_pbe0": 6.373, "dielectric_dependent_pbe0_with_vibrations": 6.068}, "cations": {"Ge": {"anions_around": 4.179, "median_bond_angstrom": 1.763}, "Sm": {"anions_around": 7.167, "median_bond_angstrom": 2.401}}, "largest_force_left_ev_angstrom": 0.048, "structure_from_learned_potential": {"lattice_angstrom": [[11.954, 0.0, 0.0], [0.0, 11.954, 0.0], [0.0, 0.0, 11.954]], "sites_fractional": [["O", 0.0237, 0.4768, 0.2488], ["O", 0.6295, 0.2709, 0.8437], ["O", 0.3505, 0.1454, 0.5672], ["Ge", 0.7774, 0.1776, 0.1058], ["O", 0.5629, 0.9089, 0.4205], ["Sm", 0.5424, 0.7575, 0.6881], ["Ge", 0.5624, 0.7541, 0.1169], ["O", 0.0711, 0.0032, 0.6116], ["Sm", 0.2926, 0.7132, 0.1376], ["O", 0.5217, 0.4841, 0.8794], ["O", 0.3845, 0.7454, 0.3084], ["O", 0.6436, 0.2422, 0.1198], ["O", 0.0246, 0.8432, 0.8378], ["O", 0.8162, 0.9098, 0.8469], ["O", 0.0702, 0.4601, 0.4626], ["Sm", 0.7667, 0.9206, 0.1605], ["Ge", 0.3347, 0.9797, 0.7836], ["Sm", 0.2505, 0.8824, 0.3776], ["O", 0.6682, 0.9015, 0.6518], ["Sm", 0.7125, 0.0107, 0.5101], ["O", 0.8922, 0.2586, 0.0846], ["Ge", 0.506, 0.0134, 0.3352], ["Ge", 0.1509, 0.7819, 0.8774], ["Ge", 0.9741, 0.3991, 0.3644], ["O", 0.4615, 0.3069, 0.7203], ["O", 0.2317, 0.0669, 0.7234], ["O", 0.5862, 0.1441, 0.6294], ["O", 0.1603, 0.7905, 0.2444], ["Ge", 0.4812, 0.6068, 0.9426], ["O", 0.6525, 0.8364, 0.036], ["O", 0.2217, 0.5591, 0.2269], ["O", 0.2794, 0.9056, 0.5647], ["Ge", 0.5258, 0.1606, 0.1461], ["O", 0.4782, 0.3284, 0.4856], ["O", 0.1851, 0.0629, 0.431], ["O", 0.5815, 0.0313, 0.2101], ["Sm", 0.5171, 0.9205, 0.9398], ["O", 0.8039, 0.1132, 0.245], ["Ge", 0.1471, 0.4482, 0.1639], ["O", 0.2507, 0.704, 0.4719], ["O", 0.008, 0.2993, 0.8532], ["Ge", 0.7599, 0.5479, 0.7031], ["O", 0.0691, 0.4646, 0.6965], ["O", 0.1255, 0.4971, 0.026], ["O", 0.6873, 0.6656, 0.735], ["Sm", 0.1096, 0.6427, 0.3556], ["Ge", 0.2564, 0.7694, 0.6353], ["Ge", 0.9317, 0.1234, 0.3173], ["Ge", 0.393, 0.6662, 0.4331], ["O", 0.2376, 0.1912, 0.9377], ["O", 0.373, 0.6879, 0.6461], ["O", 0.631, 0.7804, 0.243], ["Sm", 0.9583, 0.1614, 0.5921], ["O", 0.6302, 0.0459, 0.8339], ["Ge", 0.5682, 0.3903, 0.7788], ["Ge", 0.1299, 0.3938, 0.5855], ["O", 0.275, 0.4227, 0.5861], ["O", 0.5434, 0.6139, 0.0785], ["O", 0.1604, 0.6401, 0.8415], ["O", 0.854, 0.4906, 0.801], ["O", 0.5005, 0.7321, 0.8739], ["O", 0.4169, 0.2138, 0.2201], ["O", 0.914, 0.8595, 0.057], ["O", 0.3652, 0.0101, 0.3196], ["Ge", 0.9076, 0.8289, 0.4012], ["Ge", 0.3082, 0.0884, 0.0112], ["O", 0.4357, 0.8225, 0.0904], ["O", 0.9752, 0.2552, 0.3837], ["O", 0.0669, 0.8341, 0.4353], ["O", 0.76, 0.0516, 0.0377], ["O", 0.109, 0.7503, 0.6402], ["Sm", 0.0703, 0.9263, 0.14], ["O", 0.3228, 0.9634, 0.9313], ["Ge", 0.0377, 0.8641, 0.5819], ["O", 0.9217, 0.6759, 0.3847], ["Sm", 0.0522, 0.2197, 0.0056], ["O", 0.924, 0.8931, 0.271], ["O", 0.4588, 0.9119, 0.7531], ["Sm", 0.2843, 0.2587, 0.7624], ["O", 0.401, 0.5246, 0.4082], ["O", 0.2646, 0.4159, 0.843], ["O", 0.7553, 0.8542, 0.4015], ["O", 0.1313, 0.2474, 0.6137], ["O", 0.3371, 0.5946, 0.9864], ["Ge", 0.2193, 0.5278, 0.915], ["O", 0.8114, 0.073, 0.664], ["O", 0.2499, 0.8403, 0.7766], ["Ge", 0.4841, 0.1919, 0.5323], ["O", 0.0177, 0.0366, 0.9761], ["Ge", 0.6289, 0.7681, 0.3915], ["O", 0.1568, 0.3043, 0.1549], ["O", 0.895, 0.8517, 0.5534], ["O", 0.0484, 0.0909, 0.2387], ["O", 0.4601, 0.0953, 0.0283], ["O", 0.8433, 0.5712, 0.5828], ["Ge", 0.8168, 0.5818, 0.4418], ["Ge", 0.9367, 0.9234, 0.927], ["Ge", 0.2223, 0.0534, 0.5722], ["Ge", 0.3504, 0.3968, 0.459], ["O", 0.1737, 0.8032, 0.0195], ["Ge", 0.7378, 0.9836, 0.7526], ["O", 0.5604, 0.1214, 0.4233], ["O", 0.6896, 0.631, 0.3989], ["O", 0.6536, 0.4464, 0.676], ["O", 0.8994, 0.3188, 0.639], ["O", 0.2276, 0.0527, 0.1264], ["O", 0.8395, 0.4502, 0.3817], ["Sm", 0.243, 0.1737, 0.2791], ["Ge", 0.5524, 0.1642, 0.7756], ["O", 0.8845, 0.0689, 0.4456], ["O", 0.416, 0.1201, 0.8085], ["Ge", 0.9523, 0.3899, 0.7547], ["O", 0.2584, 0.3274, 0.3748], ["O", 0.5221, 0.7175, 0.4905]]}, "structure_after_r2scan": {"lattice_angstrom": [[11.845, -0.044, -0.077], [-0.044, 11.891, 0.187], [-0.077, 0.187, 12.541]], "sites_fractional": [["O", 0.0179, 0.4696, 0.2427], ["O", 0.6441, 0.2914, 0.8275], ["O", 0.3614, 0.1305, 0.5718], ["Ge", 0.7648, 0.1796, 0.0993], ["O", 0.5602, 0.8986, 0.4093], ["Sm", 0.5503, 0.7472, 0.7083], ["Ge", 0.5619, 0.7566, 0.1121], ["O", 0.0787, 0.9889, 0.6159], ["Sm", 0.303, 0.7168, 0.1375], ["O", 0.5076, 0.4552, 0.9203], ["O", 0.3984, 0.742, 0.3023], ["O", 0.642, 0.255, 0.1315], ["O", 0.0201, 0.851, 0.8497], ["O", 0.8097, 0.9323, 0.8573], ["O", 0.0648, 0.4535, 0.4517], ["Sm", 0.7655, 0.9156, 0.1685], ["Ge", 0.3507, 0.9882, 0.7991], ["Sm", 0.2549, 0.8729, 0.3883], ["O", 0.6629, 0.9102, 0.6635], ["Sm", 0.7174, 0.9888, 0.5094], ["O", 0.8778, 0.2568, 0.0603], ["Ge", 0.5056, 0.0136, 0.3368], ["Ge", 0.146, 0.7869, 0.8892], ["Ge", 0.9706, 0.3935, 0.3565], ["O", 0.4606, 0.3231, 0.7304], ["O", 0.2429, 0.0611, 0.7255], ["O", 0.5915, 0.1627, 0.6278], ["O", 0.1676, 0.79, 0.2473], ["Ge", 0.473, 0.5899, 0.9584], ["O", 0.6628, 0.8283, 0.0364], ["O", 0.2169, 0.5547, 0.2137], ["O", 0.2883, 0.8949, 0.5775], ["Ge", 0.5212, 0.1748, 0.1586], ["O", 0.4757, 0.3235, 0.4855], ["O", 0.1877, 0.0584, 0.4485], ["O", 0.5777, 0.0418, 0.2179], ["Sm", 0.551, 0.9654, 0.9567], ["O", 0.815, 0.1074, 0.2257], ["Ge", 0.1409, 0.4428, 0.1603], ["O", 0.2596, 0.6838, 0.4575], ["O", 0.0174, 0.3083, 0.8313], ["Ge", 0.7596, 0.5633, 0.6956], ["O", 0.066, 0.4725, 0.6713], ["O", 0.1165, 0.4713, 0.0212], ["O", 0.7362, 0.7017, 0.7098], ["Sm", 0.1108, 0.6328, 0.3508], ["Ge", 0.2594, 0.7743, 0.6675], ["Ge", 0.9324, 0.1168, 0.3125], ["Ge", 0.3984, 0.6533, 0.4174], ["O", 0.2396, 0.2006, 0.9369], ["O", 0.3694, 0.6865, 0.6661], ["O", 0.6278, 0.781, 0.2366], ["Sm", 0.972, 0.1549, 0.5725], ["O", 0.6453, 0.0736, 0.8202], ["Ge", 0.5588, 0.4094, 0.7984], ["Ge", 0.1334, 0.3992, 0.5731], ["O", 0.2775, 0.4368, 0.5675], ["O", 0.5169, 0.6168, 0.0934], ["O", 0.1388, 0.6442, 0.859], ["O", 0.851, 0.4829, 0.7773], ["O", 0.5207, 0.6969, 0.8787], ["O", 0.4186, 0.2241, 0.2362], ["O", 0.9103, 0.8742, 0.0577], ["O", 0.3631, 0.0111, 0.3222], ["Ge", 0.9057, 0.8124, 0.4026], ["Ge", 0.3075, 0.0984, 0.0146], ["O", 0.4441, 0.8394, 0.0847], ["O", 0.9776, 0.2482, 0.3728], ["O", 0.067, 0.8199, 0.4396], ["O", 0.715, 0.0555, 0.0434], ["O", 0.1135, 0.7473, 0.6462], ["Sm", 0.0746, 0.9262, 0.1428], ["O", 0.3313, 0.9783, 0.9388], ["Ge", 0.0395, 0.8542, 0.5774], ["O", 0.9159, 0.6594, 0.3956], ["Sm", 0.0499, 0.24, 0.9918], ["O", 0.9246, 0.8733, 0.2751], ["O", 0.47, 0.9081, 0.7841], ["Sm", 0.2774, 0.2664, 0.7646], ["O", 0.4095, 0.5133, 0.3877], ["O", 0.2551, 0.4304, 0.837], ["O", 0.7516, 0.8334, 0.4027], ["O", 0.1408, 0.2549, 0.6113], ["O", 0.3244, 0.592, 0.9891], ["Ge", 0.207, 0.5279, 0.919], ["O", 0.8261, 0.0648, 0.6531], ["O", 0.2505, 0.8419, 0.796], ["Ge", 0.4885, 0.1854, 0.5283], ["O", 0.0156, 0.0496, 0.9737], ["Ge", 0.6197, 0.7559, 0.379], ["O", 0.1515, 0.2988, 0.1585], ["O", 0.8949, 0.8472, 0.5454], ["O", 0.0547, 0.078, 0.2524], ["O", 0.4578, 0.1215, 0.0398], ["O", 0.8025, 0.5338, 0.5653], ["Ge", 0.7999, 0.5644, 0.4309], ["Ge", 0.9356, 0.9348, 0.9304], ["Ge", 0.2342, 0.0397, 0.5816], ["Ge", 0.3504, 0.3945, 0.4511], ["O", 0.1733, 0.8068, 0.0234], ["Ge", 0.743, 0.996, 0.7477], ["O", 0.5629, 0.1103, 0.4307], ["O", 0.68, 0.6171, 0.3708], ["O", 0.6142, 0.516, 0.7165], ["O", 0.9044, 0.3104, 0.6258], ["O", 0.2292, 0.0596, 0.1246], ["O", 0.8331, 0.4375, 0.3713], ["Sm", 0.238, 0.1706, 0.2858], ["Ge", 0.5588, 0.1874, 0.7639], ["O", 0.8821, 0.0598, 0.4323], ["O", 0.4289, 0.1281, 0.8121], ["Ge", 0.9537, 0.3897, 0.7304], ["O", 0.2504, 0.3265, 0.3782], ["O", 0.5224, 0.7033, 0.4841]]}, "run_times": ["r²SCAN and HSE06 on the channel's crystal in our DFT code (4 atoms): 11 s on 16 vCPUs (Intel Xeon).", "melt, quench and vibrations of the glass with PET-MAD, 6 runs (114 atoms): 2,715 to 2,934 s each on 4 vCPUs (AMD EPYC).", "r²SCAN relaxation of the glass in our DFT code, 6 runs (114 atoms): 329 to 1,053 s each on 16 vCPUs (Intel Xeon).", "levels of the glass in our DFT code, once with HSE06 and twice with dielectric-dependent PBE0, 6 runs (114 atoms): 584 to 788 s each on 16 vCPUs (Intel Xeon).", "melt and quench of the insulator on the channel with PET-MAD, 10 runs (291 atoms): 1,338 to 1,993 s each on 16 vCPUs (AMD EPYC).", "r²SCAN relaxation of the stack in our DFT code, 10 runs (381 atoms): 588 to 1,429 s each on 16 vCPUs (Intel Xeon)."]}